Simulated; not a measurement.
{"formula": "ScZn2In", "space_group": "Amm2", "property": "Bader charges", "method": {"name": "r²SCAN, with Bader's analysis of the density", "program": "our DFT code", "known_error": "In our tests on over 100 crystals, our DFT code's and VASP's mean charges of an element differed by 0.01 e in the median, and by about 0.3 e at most, in perchlorates, where our DFT code's match a calculation with all the electrons."}, "notes": ["Sites are numbered by element in the order of the structure's list, and are given only where an element's atoms differ by 0.05 e or more.", "A Bader charge is not an oxidation state: in a salt it's usually smaller, and in an alloy it also counts how the atoms share the space.", "Our own script averages the atoms' charges, and gives any maximum of the density on a bond between two like atoms of a non-metal or metalloid to those atoms.", "Electrons between the atoms, as in an electride, count as an atom's unless the density has a maximum there."], "caution": "The crystal's structure or ground state is in some doubt; see the notes after the results.", "structure": {"cell": {"a": 4.475, "b": 6.513, "c": 10.091}, "sites": [["Sc", "2a", 0, 0, 0], ["Sc", "2b", 0.5, 0, 0.2893], ["Zn", "2a", 0, 0, 0.4538], ["Zn", "2b", 0.5, 0, 0.8169], ["Zn", "4d", 0, 0.2132, 0.7458], ["In", "4e", 0.5, 0.2229, 0.557]], "relaxed_in": "r²SCAN", "starting_structure": "a calculated one from the Open Quantum Materials Database"}, "values": {"mean_charges_e": {"Sc": 1.43, "Zn": -0.42, "In": -0.59}, "charges_of_unlike_sites_e": {"Zn1": -0.43, "Zn2": -0.37, "Zn3": -0.44}, "mean_basin_volumes_Å3": {"Sc": 12.2, "Zn": 18.6, "In": 24.2}}, "ground_state": {"method": "r²SCAN", "program": "our DFT code", "energy_above_hull_meV_per_atom": 77, "magnetic_order": "none"}, "notes_on_the_results": {"notes": ["The remaining notes are on the crystal's structure and ground state.", "The crystal's relaxation moved far from the starting structure."]}, "run_times": {"this_property": ["Our DFT code, r²SCAN single point with Bader charges (8 atoms, 576 k-points): 51 s on 4 vCPUs (Intel Xeon)."]}}